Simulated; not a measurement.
{"formula": "Sc3IrZn2", "space_group": "Cmmm", "property": "Mössbauer parameters", "of": {"nucleus": "193Ir"}, "method": {"name": "r²SCAN", "program": "dft", "known_error": "These runs use's own PAW data, which differ from the ground state's."}, "notes": ["Spin–orbit coupling is left out, which can move the gradients at and beside Ir. In our tests it moved some heavy elements' by next to nothing, and Bi's in Bi₂Se₃ by over half."], "values": {"sites": {"Ir": {"isomer_shift_mm_per_s": 1.76, "quadrupole_splitting_mm_per_s": 1.21, "Vzz_1e21_V_per_m2": 7.16, "asymmetry": 0.77, "Vzz_axis": "along c"}}}, "structure": {"cell": {"a": 4.664, "b": 13.935, "c": 3.275}, "sites": [["Sc", "2a", 0, 0, 0], ["Sc", "4i", 0, 0.3404, 0], ["Ir", "2c", 0.5, 0, 0.5], ["Zn", "4j", 0, 0.1707, 0.5]], "relaxed_in": "r²SCAN", "starting_structure": "a calculated one from the Alexandria database"}, "ground_state": {"method": "r²SCAN", "program": "dft", "energy_above_hull_meV_per_atom": 4, "magnetic_order": "none"}, "notes_on_the_results": {"notes": ["The parameters are for atoms at rest. Velocities are for the γ ray of 73 keV. The splitting has the sign of eQVzz, for the ground level's tabulated quadrupole moment Q of +751 mb (Stone, IAEA, INDC(NDS)-0833, 2021).", "By Löwdin's projections in the DFT code, Ir's d orbitals hold 8.14 electrons, and dxy + dx²−y² − (dxz + dyz)/2 − dz² is +0.06, with z along the axis of Vzz. These counts move charge from anions to cations, so they compare only between sites with like neighbours, and to about 0.03 electron. A positive imbalance makes Vzz more positive, but uneven p orbitals, which aren't counted, often outweigh it.", "The isomer shift is against Ir metal, from the density at the nucleus by a straight line that is fitted to the measured shifts of 7 sites. So few sites make the known error itself unsure, and five of them are complex ions, which we calculated in salts of our own choice."]}, "run_times": {"this_property": ["r²SCAN single point with electric field gradients (6 atoms, 3,900 k-points): 63 s on 4 vCPUs (Intel Xeon).", "r²SCAN single point with electric field gradients on a coarser k-mesh as a check (6 atoms, 1,800 k-points): 24 s on 4 vCPUs (Intel Xeon).", "r²SCAN single point (6 atoms, 864 k-points): 24 s on 4 vCPUs (AMD EPYC).", "Together these used 7.4 vCPU-minutes."]}}